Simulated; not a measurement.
{"formula": "Pu2Cl8F", "space_group": "P-1", "property": "band gap", "method": {"name": "HSE06, without phonons or spin–orbit coupling", "program": "dft", "known_error": "We have no test on such magnets, and in our tests on four magnetic dioxides of actinides HSE06 missed the measured gap by 0.3 eV on average."}, "notes": ["Whether the gap is direct is judged in the zone of the magnetic cell, which is twice as large as the crystal's primitive cell and folds its bands.", "Spin–orbit coupling, which is left out, splits a partly filled f shell, and may change this gap markedly.", "The remaining notes are on the crystal's structure and ground state.", "A partly filled 5f shell has several states in r²SCAN, and a calculation can end in one that is up to 0.1 eV per atom above the lowest, with another gap and another ranking of the magnetic orders. An order of the 5f electrons can distort a crystal far more here than it really does: in our tests it strained a cubic one by 3.5%.", "r²SCAN puts the filled 5f levels of plutonium too high and the empty ones too low, so the real gap may be much wider than r²SCAN's, as it was by 1.5 to 2 eV in our tests of three dioxides.", "r²SCAN+rVV10 can choose the wrong magnetic order, or give one to a crystal that really has none."], "caution": "The crystal's structure or ground state is in some doubt; see the notes after the results.", "values": {"band_gap_eV": 1.89, "gap_type": "indirect", "least_direct_gap_eV": 1.94, "band_gap_with_spin_orbit_eV": null}, "structure": {"cell": {"a": 6.085, "b": 6.677, "c": 7.17, "alpha": 74.36, "beta": 79.86, "gamma": 83.22}, "sites": [["Pu", "2i", 0.0019, 0.2017, 0.2092], ["Cl", "2i", 0.1451, 0.1647, 0.5551], ["Cl", "2i", 0.1821, 0.5651, 0.1164], ["Cl", "2i", 0.3394, 0.6215, 0.6418], ["Cl", "2i", 0.4242, 0.022, 0.1766], ["F", "1a", 0, 0, 0]], "relaxed_in": "r²SCAN+rVV10", "starting_structure": "a calculated one from the Alexandria database"}, "ground_state": {"method": "r²SCAN+rVV10", "program": "dft", "energy_above_hull_meV_per_atom": 103, "band_gap_eV": 0.86, "band_gap_with_spin_orbit_eV": 0.8, "magnetic_order": "antiferromagnetic"}, "notes_on_the_results": {"notes": ["HSE06 with spin–orbit coupling isn't set up here for magnets. The change that the coupling makes in r²SCAN+rVV10 would leave a gap of 1.83 eV, but what it does to this partly filled shell there needn't hold in HSE06.", "The remaining notes are on the crystal's structure and ground state.", "The crystal's relaxation began in space group C2/m with 11 atoms in the primitive cell, and didn't keep that symmetry.", "The ground state's moments on plutonium are the spins alone, without the orbital moments that spin–orbit coupling brings. The real moments on plutonium, and their order, may be quite different, or they may vanish.", "Against the structure on which the magnetic orders were first compared, the lowest one's relaxation strains the crystal by up to 4.6% and shifts atoms by up to 0.65 Å."]}, "run_times": {"this_property": ["HSE06 single point with band energies, 2 runs (22 atoms, 12 k-points, bands at 8 k-points, spin-polarised): 15 to 16 min each on 16 vCPUs.", "PBEsol+U single point, 2 runs (22 atoms, 8 k-points, spin-polarised): 59 s to 11 min each on 4 vCPUs (Intel Xeon).", "PBEsol+U search for the lowest filling of the orbitals (22 atoms, 8 k-points, spin-polarised, light settings): 10 min on 4 vCPUs (Intel Xeon).", "Together these used 9.8 vCPU-hours."]}}